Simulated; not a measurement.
{"series": "Core levels after adsorption of HBr on monoclinic ZrO₂(-111)", "what_changes": "how the surface is ended", "about": "These values are gathered from the members' own records, and the series may have further members that aren't given here. A pair of members is compared in the methods that have both. The methods disagree on it if two put it in opposite orders, each by more than any stated margin, and it's otherwise too close to tell if one is within that margin. Signs are counted likewise. A percentage is null where the mean size is within the margin. Agreement between methods doesn't show that they're right.", "quantities": [{"quantity": "Br 3d5/2 binding energy from the clean face's vacuum level, in eV", "methods_and_checks": ["Plane-wave PAW DFT in VASP 6.6.1, as the difference of total energies with and without a core hole, corrected on a surface for the hole's periodic images. Each functional takes the same structure, which r²SCAN+rVV10 in our DFT code relaxed, mostly from a learned potential's proposal. Each element's binding energies are tied to one measured line, so the functionals' agreement on their size shows little, and it's their changes between members that test them. The runs have a frozen core, and on our test molecules r²SCAN's 2p shifts of Al, Si, P and S were on average 6 to 7% larger than all-electron PySCF's, by up to 0.6 eV, and some metals' were off by as large a share or more. A small shift whose initial- and final-state parts nearly cancel can be off by a larger one. A member with unlike atoms of an element gives the sort that its note names. Unless the quantity names an element, that atom can be of another element from one member to the next, as the one that binds comes first. Outside metals each face has its own zero, its vacuum level, so a change of binding energy between faces includes that of their potentials, and spectra wouldn't show it as it stands. Members can differ in their site and coverage, and their own records have the known errors."], "members": [{"member": "bare monoclinic ZrO₂(-111)", "note": "3d5/2 of Br in HBr, bonded to H, and to Zr of the surface; its sort is unchecked against measurements", "r²SCAN": 76.76, "HSE06": 76.8, "PBEsol": 76.67}, {"member": "hydroxylated monoclinic ZrO₂(-111), with 4.5 bridging OH per nm²", "note": "3d5/2 of Br in HBr, bonded to H, and to Zr of the surface; its sort is unchecked against measurements", "r²SCAN": 76.39, "HSE06": 76.42, "PBEsol": 76.29}], "agreement": {"margin": 0.1, "all methods": {"on_each_member's_sign": {"agree": 2, "disagree": 0}, "on_each_pair's_order": {"agree": 1, "disagree": 0}}, "HSE06 against r²SCAN": {"on_each_member's_sign": {"agree": 2, "disagree": 0}, "on_each_pair's_order": {"agree": 1, "disagree": 0}, "mean_difference": 0.035, "mean_absolute_difference_as_percent_of_the_mean_size": 0.0, "mean_absolute_difference_in_changes_between_members_as_percent_of_their_mean_size": 2.7}, "PBEsol against r²SCAN": {"on_each_member's_sign": {"agree": 2, "disagree": 0}, "on_each_pair's_order": {"agree": 1, "disagree": 0}, "mean_difference": -0.095, "mean_absolute_difference_as_percent_of_the_mean_size": 0.1, "mean_absolute_difference_in_changes_between_members_as_percent_of_their_mean_size": 2.7}}}, {"quantity": "shift from free HBr's Br bonded to H, in eV", "methods_and_checks": ["Plane-wave PAW DFT in VASP 6.6.1, as the difference of total energies with and without a core hole, corrected on a surface for the hole's periodic images. Each functional takes the same structure, which r²SCAN+rVV10 in our DFT code relaxed, mostly from a learned potential's proposal. Each element's binding energies are tied to one measured line, so the functionals' agreement on their size shows little, and it's their changes between members that test them. The runs have a frozen core, and on our test molecules r²SCAN's 2p shifts of Al, Si, P and S were on average 6 to 7% larger than all-electron PySCF's, by up to 0.6 eV, and some metals' were off by as large a share or more. A small shift whose initial- and final-state parts nearly cancel can be off by a larger one. A member with unlike atoms of an element gives the sort that its note names. Unless the quantity names an element, that atom can be of another element from one member to the next, as the one that binds comes first. Outside metals each face has its own zero, its vacuum level, so a change of binding energy between faces includes that of their potentials, and spectra wouldn't show it as it stands. Members can differ in their site and coverage, and their own records have the known errors."], "members": [{"member": "bare monoclinic ZrO₂(-111)", "note": "3d5/2 of Br in HBr, bonded to H, and to Zr of the surface; counted from free HBr's Br bonded to H; its sort is unchecked against measurements", "r²SCAN": -0.6, "HSE06": -0.56, "PBEsol": -0.69}, {"member": "hydroxylated monoclinic ZrO₂(-111), with 4.5 bridging OH per nm²", "note": "3d5/2 of Br in HBr, bonded to H, and to Zr of the surface; counted from free HBr's Br bonded to H; its sort is unchecked against measurements", "r²SCAN": -0.97, "HSE06": -0.94, "PBEsol": -1.07}], "agreement": {"margin": 0.1, "all methods": {"on_each_member's_sign": {"agree": 2, "disagree": 0}, "on_each_pair's_order": {"agree": 1, "disagree": 0}}, "HSE06 against r²SCAN": {"on_each_member's_sign": {"agree": 2, "disagree": 0}, "on_each_pair's_order": {"agree": 1, "disagree": 0}, "mean_difference": 0.035, "mean_absolute_difference_as_percent_of_the_mean_size": 4.5, "mean_absolute_difference_in_changes_between_members_as_percent_of_their_mean_size": 2.7}, "PBEsol against r²SCAN": {"on_each_member's_sign": {"agree": 2, "disagree": 0}, "on_each_pair's_order": {"agree": 1, "disagree": 0}, "mean_difference": -0.095, "mean_absolute_difference_as_percent_of_the_mean_size": 12.1, "mean_absolute_difference_in_changes_between_members_as_percent_of_their_mean_size": 2.7}}}, {"quantity": "shift from the substrate's own line, of a surface atom that the species has changed, in eV", "methods_and_checks": ["Plane-wave PAW DFT in VASP 6.6.1, as the difference of total energies with and without a core hole, corrected on a surface for the hole's periodic images. Each functional takes the same structure, which r²SCAN+rVV10 in our DFT code relaxed, mostly from a learned potential's proposal. Each element's binding energies are tied to one measured line, so the functionals' agreement on their size shows little, and it's their changes between members that test them. The runs have a frozen core, and on our test molecules r²SCAN's 2p shifts of Al, Si, P and S were on average 6 to 7% larger than all-electron PySCF's, by up to 0.6 eV, and some metals' were off by as large a share or more. A small shift whose initial- and final-state parts nearly cancel can be off by a larger one. A member with unlike atoms of an element gives the sort that its note names. Unless the quantity names an element, that atom can be of another element from one member to the next, as the one that binds comes first. Outside metals each face has its own zero, its vacuum level, so a change of binding energy between faces includes that of their potentials, and spectra wouldn't show it as it stands. Members can differ in their site and coverage, and their own records have the known errors."], "members": [{"member": "bare monoclinic ZrO₂(-111)", "note": "3d5/2 of surface Zr bonded to 6 O, and to Br of the species; its sort is unchecked against measurements", "r²SCAN": 0.19, "HSE06": 0.21, "PBEsol": 0.17}, {"member": "hydroxylated monoclinic ZrO₂(-111), with 4.5 bridging OH per nm²", "note": "3d5/2 of surface Zr bonded to 6 O, and to Br of the species; its sort is unchecked against measurements", "r²SCAN": -0.22, "HSE06": -0.23, "PBEsol": -0.2}], "agreement": {"margin": 0.1, "all methods": {"on_each_member's_sign": {"agree": 2, "disagree": 0}, "on_each_pair's_order": {"agree": 1, "disagree": 0}}, "HSE06 against r²SCAN": {"on_each_member's_sign": {"agree": 2, "disagree": 0}, "on_each_pair's_order": {"agree": 1, "disagree": 0}, "mean_difference": 0.005, "mean_absolute_difference_as_percent_of_the_mean_size": 7.3, "mean_absolute_difference_in_changes_between_members_as_percent_of_their_mean_size": 7.3}, "PBEsol against r²SCAN": {"on_each_member's_sign": {"agree": 2, "disagree": 0}, "on_each_pair's_order": {"agree": 1, "disagree": 0}, "mean_difference": 0.0, "mean_absolute_difference_as_percent_of_the_mean_size": 9.8, "mean_absolute_difference_in_changes_between_members_as_percent_of_their_mean_size": 9.8}}}]}